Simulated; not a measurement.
{"formula": "CdCoCl4", "space_group": "C2/m", "property": "relaxed structure and formation energy", "method": {"name": "r²SCAN+U+rVV10 (U = 2.3 eV on Co)", "program": "dft", "known_error": "On oxides and halides with a U in our tests, it missed measured formation enthalpies by 0.03 eV per atom and volumes by 2% on average. Its competing phases and elements may have used any of our builds. Put on one zero, their energies agreed within 0.13 meV per atom in nine of ten, but about one magnetic run in fifty ended in another state."}, "notes": ["A learned potential took the relaxation's first steps, and DFT finished it. No distortion of lower symmetry was looked for, except any that an order of spins or orbitals brings, so the crystal may be unstable against one.", "The hull is built from a list of measured and predicted phases of these elements, in the same method. Most of those were relaxed by a learned potential and then loosely by DFT, which in a few left the potential's cell as it was.", "The energies of the metals with a U, and of O₂, F₂ and Cl₂, each have a shift that is fitted to measured formation enthalpies.", "A label such as Cl1 counts that element's sites, in the structure's order.", "The formation energy is relative to hcp Cd, Co's fitted energy and Cl₂'s fitted energy.", "Our list of phases has no other structure of this formula, so none was compared.", "Its gap is called direct or indirect in the zone of the magnetic cell, which is twice as large as the crystal's primitive cell and folds its bands.", "In our tests on five chlorides and bromides, the gap in r²SCAN with a U was up to 1.5 eV too narrow.", "r²SCAN+U+rVV10 can choose the wrong magnetic order, or give one to a crystal that really has none."], "caution": "Some of these results are doubtful; see the notes after them.", "structure": {"cell": {"a": 13.16, "b": 3.682, "c": 6.455, "beta": 118.89}, "sites": [["Cd", "2a", 0, 0, 0], ["Co", "2d", 0, 0.5, 0.5], ["Cl", "4i", 0.1176, 0, 0.7665], ["Cl", "4i", 0.3788, 0, 0.6934]], "relaxed_in": "r²SCAN+U+rVV10 (U = 2.3 eV on Co)", "before_relaxation": {"source": "a calculated one from the Alexandria database", "space_group": "C2/m", "cell": {"a": 14.189, "b": 3.718, "c": 6.553, "beta": 116.8}, "sites": [["Cd", "2a", 0, 0, 0], ["Co", "2d", 0, 0.5, 0.5], ["Cl", "4i", 0.1053, 0, 0.7502], ["Cl", "4i", 0.3898, 0, 0.7004]]}}, "values": {"formation_energy_eV_per_atom": -1.191, "energy_above_hull_meV_per_atom": 16, "band_gap_eV": 3.32, "gap_is_direct": false, "least_direct_gap_eV": 3.35, "density_g_per_cm3": 3.8, "volume_Å3_per_atom": 22.82, "magnetic_order": "antiferromagnetic", "kind_of_order_is_decided_in_this_method": true, "net_moment_μB_per_formula_unit": 0.0, "dimensions_of_bonding": 2, "is_polar": false, "nearest_neighbours_Å": {"Co–Cl": 2.46, "Cd–Cl": 2.61}, "neighbours": {"Cd": "6 Cl (4 at 2.61 and 2 at 2.63 Å) [CdCl₆ octahedron, angles 83 to 97°]", "Co": "6 Cl (2 at 2.46 and 4 at 2.48 Å) [CoCl₆ octahedron, angles 84 to 96°]", "Cl1": "2 Co at 2.48 Å and 1 Cd at 2.63 Å", "Cl2": "1 Co at 2.46 Å and 2 Cd at 2.61 Å"}, "shortest_distances_of_other_pairs_Å": {"Cd–Cd": 3.68, "Co–Co": 3.68, "Cd–Co": 3.72}, "lowest_mixture_of_other_formulas": [{"formula": "CdCl2", "space_group": "R-3m", "share_of_atoms": 0.5, "formation_energy_eV_per_atom": -1.354, "structure_is_from": "the Materials Project"}, {"formula": "CoCl2", "space_group": "R-3m", "share_of_atoms": 0.5, "formation_energy_eV_per_atom": -1.06, "structure_is_from": "the Materials Project"}], "energy_above_that_mixture_meV_per_atom": 16}, "notes_on_the_results": {"notes": ["Through its 6 Cl, Cd shares edges with 2 Cd and 4 Co. Through its 6 Cl, Co shares edges with 4 Cd and 2 Co.", "The strongest bonds, judged by their lengths, form layers, and the shortest contact between those is Cl–Cl at 3.60 Å.", "Occupations of the d shells' natural orbitals, out of 1 for each spin, with U = 2.3 eV on Co: Co, majority 1.00 × 5 and minority 0.99 × 2, 0.13 × 2, 0.03.", "The electrons with a U may settle in several states, and this is the lowest that a search found in this cell."]}, "run_times": {"relaxation_and_ground_state": ["The learned potential PET-OMat, first guess at the structure, which DFT may not use (6 atoms): 14 s on 4 vCPUs (AMD EPYC).", "r²SCAN+U+rVV10 single point, 18 runs: from 7 s (6 atoms, 48 k-points, light settings) to 23 s (6 atoms, 60 k-points, spin-polarised) on 4 vCPUs (Intel Xeon), summing to 4.5 min.", "r²SCAN+U+rVV10 single point, 5 runs (spin-polarised, light settings): from 7 s (12 atoms, 64 k-points) to 19 s (24 atoms, 32 k-points) on 16 vCPUs (Intel Xeon), summing to 62 s.", "r²SCAN+U+rVV10 search for the lowest filling of the orbitals, 3 runs (spin-polarised, light settings): from 28 s (12 atoms, 15 k-points) to 3.2 min (6 atoms, 30 k-points) on 4 vCPUs (Intel Xeon), summing to 4.7 min.", "r²SCAN+U+rVV10 relaxation, 6 runs (spin-polarised): from 8 s (6 atoms, 72 k-points, 2 steps) to 34 s (12 atoms, 180 k-points, 2 steps) on 16 vCPUs (Intel Xeon), summing to 94 s.", "r²SCAN+U+rVV10 single point with band energies, 2 runs (12 atoms, 180 k-points, spin-polarised): 16 s (bands at 37 k-points) and 24 s (bands at 89 k-points) on 16 vCPUs (Intel Xeon).", "Together these used 90 vCPU-minutes."]}}